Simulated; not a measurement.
{"formula": "CoNb2O6", "space_group": "C2/m", "property": "Bader charges", "method": {"name": "r²SCAN+U (U = 2.3 eV on Co), with Bader's analysis of the density", "program": "our DFT code", "known_error": "In our tests on over 100 crystals, our DFT code's and VASP's mean charges of an element differed by 0.01 e in the median, and by about 0.3 e at most, in perchlorates, where our DFT code's match a calculation with all the electrons."}, "notes": ["Sites are numbered by element in the order of the structure's list, and are given only where an element's atoms differ by 0.05 e or more.", "A Bader charge is not an oxidation state: in a salt it's usually smaller, and in an alloy it also counts how the atoms share the space.", "Our own script averages the atoms' charges, and gives any maximum of the density on a bond between two like atoms of a non-metal or metalloid to those atoms.", "The remaining notes are on the crystal's structure and ground state.", "In our tests on oxides, the gap in r²SCAN with a U missed measured ones by 0.5 eV on average, and was about as often too wide as too narrow.", "r²SCAN+U can choose the wrong magnetic order, or give one to a crystal that really has none."], "values": {"mean_charges_e": {"Co": 1.48, "Nb": 2.88, "O": -1.21}, "charges_of_unlike_sites_e": {"O1": -1.26, "O2": -1.22, "O3": -1.23, "O4": -1.14, "O5": -1.19}, "mean_basin_volumes_Å3": {"Co": 9.0, "Nb": 9.1, "O": 12.7}}, "structure": {"cell": {"a": 9.055, "b": 6.736, "c": 7.344, "beta": 112.31}, "sites": [["Co", "4i", 0.3334, 0, 0.3306], ["Nb", "2a", 0, 0, 0], ["Nb", "2c", 0, 0, 0.5], ["Nb", "4i", 0.3342, 0, 0.8138], ["O", "4g", 0, 0.3057, 0], ["O", "4i", 0.0892, 0, 0.2912], ["O", "4i", 0.2209, 0, 0.02], ["O", "4i", 0.4333, 0, 0.638], ["O", "8j", 0.1676, 0.1896, 0.6605]], "relaxed_in": "r²SCAN+U (U = 2.3 eV on Co)", "starting_structure": "a calculated one from the Materials Project"}, "ground_state": {"method": "r²SCAN+U", "program": "our DFT code", "energy_above_hull_meV_per_atom": 51, "magnetic_order": "antiferromagnetic"}, "notes_on_the_results": {"notes": ["The remaining notes are on the crystal's structure and ground state.", "The crystal lies 51 meV per atom above another structure of this formula, a measured one (COD 8103680) in space group Pbcn."]}, "run_times": {"this_property": ["Our DFT code, r²SCAN+U single point with Bader charges (36 atoms, 96 k-points, spin-polarised): 2.3 min on 16 vCPUs (Intel Xeon)."]}}